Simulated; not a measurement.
{"formula": "La4AuSn", "space_group": "P2_1/m", "property": "electric field gradients and quadrupole couplings", "method": {"name": "r²SCAN", "program": "dft", "known_error": "These runs use the DFT code's usual PAW data, as the ground state did."}, "notes": ["The gradients are for atoms at rest. Vzz is the tensor's principal value of largest size. A coupling is the size of eQVzz/h, for the isotope's tabulated quadrupole moment Q (Stone, IAEA, INDC(NDS)-0833, 2021). A site's number counts its element's sites in the structure's order.", "Spin–orbit coupling is left out, which can move the gradients at and beside Au and Sn. In our tests it moved some heavy elements' by next to nothing, and Bi's in Bi₂Se₃ by over half.", "At La1, La2, La3 and Sn, a coarser mesh of k-points may change the gradient by up to a quarter, or by 0.04 × 10²¹ V/m² where it is small.", "The gradients are those of the magnetic state, whose order, uneven filling of the orbitals or slight distortion can give a site a gradient or an asymmetry that the structure's symmetry forbids. Where it makes a site's atoms differ, the largest is given. An NQR line leaves out the hyperfine field of that order, which would split it."], "caution": "Some of these results are doubtful; see the notes after them.", "structure": {"cell": {"a": 5.641, "b": 7.272, "c": 9.295, "beta": 98.51}, "sites": [["La", "2e", 0.1814, 0.25, 0.0492], ["La", "2e", 0.7834, 0.25, 0.6264], ["La", "4f", 0.3119, 0.526, 0.7235], ["Au", "2e", 0.6635, 0.25, 0.9467], ["Sn", "2e", 0.2261, 0.25, 0.4119]], "relaxed_in": "r²SCAN", "starting_structure": "a calculated one from the Alexandria database"}, "values": {"sites": {"La1": {"Vzz_1e21_V_per_m2": -3.62, "asymmetry": 0.94, "isotope": "139La", "quadrupole_coupling_size_MHz": 18.0, "highest_NQR_line_MHz": 3.49}, "La2": {"Vzz_1e21_V_per_m2": -4.43, "asymmetry": 0.89, "isotope": "139La", "quadrupole_coupling_size_MHz": 22.1, "highest_NQR_line_MHz": 4.33}, "La3": {"Vzz_1e21_V_per_m2": 8.23, "asymmetry": 0.89, "isotope": "139La", "quadrupole_coupling_size_MHz": 41.0, "highest_NQR_line_MHz": 8.03}, "Au": {"Vzz_1e21_V_per_m2": 36.1, "asymmetry": 0.28, "Vzz_axis": "along a", "isotope": "197Au", "quadrupole_coupling_size_MHz": 477, "highest_NQR_line_MHz": 242}, "Sn": {"Vzz_1e21_V_per_m2": 2.65, "asymmetry": 0.38}}}, "ground_state": {"method": "r²SCAN", "program": "dft", "energy_above_hull_meV_per_atom": 55, "magnetic_order": "ferrimagnetic", "kind_of_order_is_decided_in_this_method": false}, "notes_on_the_results": {"notes": ["The gradient at Au is less sure than the known error says. Those of linear gold(I) were 11 to 38% too small, and those of square-planar gold(III) up to 1.9 mm/s off, most of all where the measured one is near zero.", "Where the asymmetry is near 1, Vzz's sign and axis say little.", "The remaining notes are on the crystal's structure and ground state.", "The magnetic order is undecided, since the lowest states are too close to rank with confidence. DFT often gives a metal weak moments that the real one lacks, so this one's may not be real."]}, "run_times": {"this_property": ["r²SCAN single point with electric field gradients (12 atoms, 528 k-points, spin-polarised): 8.1 min on 16 vCPUs (Intel Xeon).", "r²SCAN single point with electric field gradients on a coarser k-mesh as a check (12 atoms, 270 k-points, spin-polarised): 3.0 min on 16 vCPUs (Intel Xeon).", "Together these used 3.0 vCPU-hours."]}}